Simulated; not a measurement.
{"formula": "Li2AgLaBr6", "space_group": "R3", "property": "Bader charges", "method": {"name": "r²SCAN+rVV10, with Bader's analysis of the density", "program": "our DFT code", "known_error": "In our tests on over 100 crystals, our DFT code's and VASP's mean charges of an element differed by 0.01 e in the median, and by about 0.3 e at most, in perchlorates, where our DFT code's match a calculation with all the electrons."}, "notes": ["A Bader charge is not an oxidation state: in a salt it's usually smaller, and in an alloy it also counts how the atoms share the space.", "Our own script averages the atoms' charges, and gives any maximum of the density on a bond between two like atoms of a non-metal or metalloid to those atoms.", "The remaining notes are on the crystal's structure and ground state.", "r²SCAN+rVV10 puts Cu's and Ag's filled d levels too high, so such a compound's gap is typically 1 to 2 eV too narrow, and can close."], "structure": {"cell": {"a": 7.049, "c": 19.056}, "sites": [["Li", "3a", 0, 0, 0], ["Li", "3a", 0, 0, 0.4969], ["Ag", "3a", 0, 0, 0.2038], ["La", "3a", 0, 0, 0.694], ["Br", "9b", 0.0041, 0.6366, 0.257], ["Br", "9b", 0.0106, 0.3786, 0.7597]], "relaxed_in": "r²SCAN+rVV10", "starting_structure": "a calculated one from the Alexandria database"}, "values": {"mean_charges_e": {"Li": 0.91, "Ag": 0.55, "La": 2.02, "Br": -0.73}, "mean_basin_volumes_Å3": {"Li": 3.9, "Ag": 21.2, "La": 22.1, "Br": 37.0}}, "ground_state": {"method": "r²SCAN+rVV10", "program": "our DFT code", "energy_above_hull_meV_per_atom": 60, "magnetic_order": "none"}, "run_times": {"this_property": ["Our DFT code, r²SCAN+rVV10 single point with Bader charges (10 atoms, 162 k-points): 58 s on 4 vCPUs (Intel Xeon)."]}}